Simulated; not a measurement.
{"formula": "Ta2PdSe2S4", "space_group": "C2/m", "property": "electric field gradients and quadrupole couplings", "method": {"name": "r²SCAN+rVV10", "program": "dft", "known_error": "In our tests on 74 crystals, 83 quadrupole couplings of various elements lay typically 10% from the measured ones, and within 25% four times in five, though small ones can be far off."}, "notes": ["The gradients are for atoms at rest. Vzz is the tensor's principal value of largest size. A coupling is the size of eQVzz/h, for the isotope's tabulated quadrupole moment Q (Stone, IAEA, INDC(NDS)-0833, 2021). A site's number counts its element's sites in the structure's order.", "Spin–orbit coupling is left out, which can move the gradients at and beside Ta. In our tests it moved some heavy elements' by next to nothing, and Bi's in Bi₂Se₃ by over half."], "caution": "Some of these results are doubtful; see the notes after them.", "values": {"sites": {"Pd": {"Vzz_1e21_V_per_m2": null}, "Ta": {"Vzz_1e21_V_per_m2": -13.0, "asymmetry": 0.98, "isotope": "181Ta", "quadrupole_coupling_size_MHz": 999, "highest_NQR_line_MHz": 192}, "Se": {"Vzz_1e21_V_per_m2": 12.9, "asymmetry": 0.87}, "S1": {"Vzz_1e21_V_per_m2": 5.77, "asymmetry": 0.27, "Vzz_axis": "at 16° to its shortest bond (to Pd)", "isotope": "33S", "quadrupole_coupling_size_MHz": 9.67, "highest_NQR_line_MHz": 4.89}, "S2": {"Vzz_1e21_V_per_m2": -2.13, "asymmetry": 0.71, "Vzz_axis": "at 72° to its shortest bond (to Ta)", "isotope": "33S", "quadrupole_coupling_size_MHz": 3.58, "highest_NQR_line_MHz": 1.93}}}, "structure": {"cell": {"a": 12.204, "b": 3.308, "c": 10.013, "beta": 114.87}, "sites": [["Pd", "2a", 0, 0, 0], ["Ta", "4i", 0.3171, 0, 0.705], ["Se", "4i", 0.0041, 0, 0.2476], ["S", "4i", 0.2097, 0, 0.1269], ["S", "4i", 0.3336, 0, 0.4544]], "relaxed_in": "r²SCAN+rVV10", "starting_structure": "a calculated one, made by putting other elements into a structure from the Materials Project or the Crystallography Open Database and relaxing it with the learned potential PET-OMat"}, "ground_state": {"method": "r²SCAN+rVV10", "program": "dft", "energy_above_hull_meV_per_atom": 0, "magnetic_order": "none"}, "notes_on_the_results": {"notes": ["In 10²¹ V/m², Vzz comes out as +2.38 (asymmetry 0.93) at Pd. That isn't given as a value, since it's what is left of large parts that cancel, on which our codes have disagreed.", "By Löwdin's projections, S1's p orbital along the axis of Vzz holds 1.42 electrons, and the two across it 1.52 each on average; S2's p orbital along the axis of Vzz holds 1.55 electrons, and the two across it 1.47 each on average. These counts move charge from anions to cations, so they compare only between sites with like neighbours, and to about 0.03 electron. In our tests an imbalance of under 0.2 electron followed the gradient poorly.", "At Ta and Se, a coarser mesh of k-points may change the gradient by up to a quarter, or by 0.04 × 10²¹ V/m² where it is small.", "Where the asymmetry is near 1, Vzz's sign and axis say little."]}, "run_times": {"this_property": ["r²SCAN+rVV10 single point with electric field gradients, 2 runs (9 atoms): 24 s (1,152 k-points) and 39 s (2,541 k-points) on 16 vCPUs (AMD EPYC).", "r²SCAN+rVV10 single point (9 atoms, 480 k-points): 16 s on 16 vCPUs (AMD EPYC).", "Together these used 21 vCPU-minutes."]}}